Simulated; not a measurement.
{"formula": "HfTi2Ir2In3", "space_group": "Amm2", "property": "relaxed structure and formation energy", "method": {"name": "r²SCAN", "program": "dft", "known_error": "On alloys and other crystals with few anions or none in our tests, it missed measured formation enthalpies by 0.05 eV per atom and volumes by 1.5% on average. Its competing phases and elements may have used any of our builds. Put on one zero, their energies agreed within 0.13 meV per atom in nine of ten, but about one magnetic run in fifty ended in another state."}, "notes": ["A learned potential took the relaxation's first steps, and DFT finished it. No distortion of lower symmetry was looked for, except any that an order of spins or orbitals brings, so the crystal may be unstable against one.", "The values with spin–orbit coupling rest on a further run, with no atom moved. All the others leave it out.", "The hull is built from a list of measured and predicted phases of these elements, in the same method. Most of those were relaxed by a learned potential and then loosely by DFT, which in a few left the potential's cell as it was.", "In our tests the cohesive energies of 22 transition metals missed by 0.4 eV per atom on average, and a compound carries its elements' errors in proportion.", "The states at the Fermi level are averaged over about 0.1 eV.", "A label such as In1 counts that element's sites, in the structure's order.", "Our list of phases has no other structure of this formula, so none was compared."], "structure": {"cell": {"a": 3.091, "b": 12.835, "c": 7.405}, "sites": [["Hf", "2a", 0, 0, 0], ["Ti", "4d", 0, 0.2091, 0.3697], ["Ir", "4e", 0.5, 0.1703, 0.0821], ["In", "2b", 0.5, 0, 0.3522], ["In", "4e", 0.5, 0.1191, 0.6956]], "relaxed_in": "r²SCAN", "before_relaxation": {"source": "a calculated one from the Open Quantum Materials Database", "space_group": "Amm2", "cell": {"a": 3.096, "b": 12.898, "c": 7.449}, "sites": [["Hf", "2a", 0, 0, 0], ["Ti", "4d", 0, 0.2088, 0.3712], ["Ir", "4e", 0.5, 0.1701, 0.0836], ["In", "2b", 0.5, 0, 0.3528], ["In", "4e", 0.5, 0.1195, 0.6966]]}}, "values": {"formation_energy_eV_per_atom": -0.627, "energy_above_hull_meV_per_atom": 15, "cohesive_energy_eV_per_atom": 5.27, "band_gap_eV": 0.0, "states_at_fermi_level_per_eV_per_atom": 0.24, "unenhanced_sommerfeld_coefficient_mJ_per_K2_per_mol_of_atoms": 0.56, "density_g_per_cm3": 11.34, "volume_Å3_per_atom": 18.36, "magnetic_order": "none", "formation_energy_with_spin_orbit_eV_per_atom": -0.627, "band_gap_with_spin_orbit_eV": 0.0, "states_at_fermi_level_with_spin_orbit_per_eV_per_atom": 0.23, "dimensions_of_bonding": 3, "is_polar": true, "nearest_neighbours_Å": {"Ti–Ir": 2.68, "Hf–Ir": 2.75, "Ir–In": 2.83}, "neighbours": {"Hf": "4 Ir at 2.75 Å, 6 In (2 at 3.03 and 4 at 3.13 Å) and 2 Hf at 3.09 Å", "Ti": "4 Ir (2 at 2.68 and 2 at 2.69 Å), 6 In (2 at 2.99, 2 at 3.09 and 2 at 3.10 Å) and 2 Ti at 3.09 Å", "Ir": "4 Ti (2 at 2.68 and 2 at 2.69 Å), 2 Hf at 2.75 Å, 3 In (1 at 2.83, 1 at 2.94 and 1 at 2.96 Å) and 2 Ir at 3.09 Å", "In1": "2 Ir at 2.96 Å, 4 In (2 at 2.97 and 2 at 3.09 Å), 2 Hf at 3.03 Å and 4 Ti at 3.10 Å", "In2": "2 Ir at 2.83 and 2.94 Å, 4 In (1 at 2.97, 1 at 3.06 and 2 at 3.09 Å), 4 Ti (2 at 2.99 and 2 at 3.09 Å) and 2 Hf at 3.13 Å"}, "shortest_distances_of_other_pairs_Å": {"Hf–Ti": 3.83}, "lowest_mixture_of_other_formulas": [{"formula": "Ti3Ir2In3", "space_group": "P-62m", "share_of_atoms": 0.667, "formation_energy_eV_per_atom": -0.617, "structure_is_by_analogy": true}, {"formula": "Hf3Ir2In3", "space_group": "P-62m", "share_of_atoms": 0.333, "formation_energy_eV_per_atom": -0.692, "structure_is_from": "OQMD"}], "energy_above_that_mixture_meV_per_atom": 15}, "notes_on_the_results": {"notes": ["The formation energy is relative to hcp Hf, ω-Ti (lower in r²SCAN than its usual form), fcc Ir and tetragonal In.", "No lower state came from starting with parallel spins."]}, "run_times": {"relaxation_and_ground_state": ["The learned potential PET-MAD, first guess at the structure, which DFT may not use (8 atoms): 15 s on 4 vCPUs (AMD EPYC).", "r²SCAN single point, 5 runs (8 atoms): from 15 s (210 k-points, light settings) to 37 s (600 k-points) on 4 vCPUs (AMD EPYC), summing to 2.1 min.", "r²SCAN relaxation (8 atoms, 240 k-points, 5 steps): 12 s on 16 vCPUs (AMD EPYC).", "r²SCAN single point with band energies (8 atoms, 351 k-points, bands at 256 k-points): 18 s on 16 vCPUs (AMD EPYC).", "r²SCAN single point with density of states (8 atoms, 150 k-points, 1,200-point k-mesh for the density of states): 13 s on 16 vCPUs (AMD EPYC).", "r²SCAN+SOC single point with density of states (8 atoms, 150 k-points, 1,200-point k-mesh for the density of states): 44 s on 16 vCPUs (AMD EPYC).", "Together these used 32 vCPU-minutes."]}}